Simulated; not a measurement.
{"step": "Ru(EtCp)(dmpd)* → Ru(EtCp)* + dmpd*", "covered_by": "NH*, 12 in the cell, or 7.5 a nm²", "abbreviations": {"dmpd": "2,4-dimethylpentadienyl, C7H11", "EtCp": "ethylcyclopentadienyl, C7H9"}, "face": "Ru(0001)", "about": "Part of a network of reactions for the thermal atomic layer deposition of Ru on itself. The slab was cut from the crystal at rev-vdW-DF2's lattice (a = 2.711, c = 4.276 Å), and is 6.4 Å thick, with its lowest 50% of atoms held. In rev-vdW-DF2's tests of this slab with Cl, CO and an adatom, a finer k-mesh than the energies' moved an energy of adsorption by up to 0.01 eV (0.5%), a wider cell (where the site was the same) by 0.01 eV (0.6%), and more held layers by 0.07 eV (3.3%), where the percentages are of those energies' mean size.", "method": "Plane-wave PAW DFT in our DFT code. rev-vdW-DF2 made the structures and vibrations, from starts that learned potentials proposed, and r²SCAN+rVV10, optB88-vdW and RPBE are single points on those structures. optB88-vdW is close kin to rev-vdW-DF2, so their agreement shows little. RPBE has no dispersion, so it binds large fragments too weakly, to the slab and to each other. A star marks what is adsorbed. Energies are electronic, with no zero-point energy unless they say so. PET-MAD ran with D3 dispersion. The slab is Ru100, with its lowest 50 atoms held, in a cell of 1.59 nm² by 30 Å, with a dipole correction. Its k-mesh is 2×2 shifted for structures and 3×3 shifted for energies, which are extrapolated from a Gaussian smearing of 0.2 eV. Each energy had a search for lower electronic states. rev-vdW-DF2's also tested for a magnet, and the other methods have spin only where it found one. In a bond or a structure the slab's atoms are marked (s) and the layer's (l), and z is from the slab's highest atom under the layer alone. Atoms count as bonded within 1.22 times the sum of their covalent radii plus 0.1 Å, and hollows of different stacking aren't told apart. Wavenumbers are with the slab held still, so by the reduced mass the stretch of a bond to one of its atoms is too low, by up to about half where that atom is much the lighter. The layer is held still too, so the stretch of a heavy atom's bond to one of its light atoms can be several times too low. The layer's copies are spectators, and whatever the equation names is added to them. Every structure has that same count, which stay whole on the slab but are arranged anew, and its energy is taken against the layer alone, as its own search arranged it, which needn't be the lowest way. What is added can squeeze the spectators into the rest of a small cell, which can cost more than on a wide face at this coverage. Only a metal atom that is added, bare or in a complex, may bond to spectators, and not if one of its ligands is their like. Any other bond to one counts as another species, and so as another step. Whether such a layer would form, or last at a process's temperature, isn't tested here. Each reactant and product is at its lowest found, in a cell of its own with the whole layer. But Ru(EtCp)(dmpd)* was sought by landing the free molecule, so a lower form may lie behind a barrier. A path may pass through such a form, and the values still count from the given one.", "the_layer_alone_in_rev-vdW-DF2": {"copies_by_their_bonds": {"N to 3 Ru": 12}}, "search": "The learned potential PET-MAD began 64 scans, and refined the lowest. DFT tried 2 of its lowest paths, and a lower one may exist. Moves between sites, of the spectators too, are taken to be faster than the step.", "known_errors": ["Against 15 barriers of small molecules on Ru, Rh, Ir and NiAl, derived from measurements (three are those of functionals that match molecular beams, one of them RPBE), the mean absolute error was 0.41 eV (46% of the mean size) in rev-vdW-DF2, 0.50 (55%) in r²SCAN+rVV10, 0.35 (39%) in optB88-vdW and 0.16 (18%) in RPBE. On average rev-vdW-DF2 put the 7 from the gas 0.56 eV (77%) too low, the 5 splittings on the surface 0.29 eV (31%) too low and the 3 recombinations 0.28 eV (22%) too high. In rev-vdW-DF2, 29 differences between them of over 0.2 eV (0.87 on average) were 58% off, and 86% had the right sign. So rev-vdW-DF2 missed our pass mark (0.2 eV and 25%, with differences under 50% off and 85% right in sign). RPBE met it. Trends between faces are barely tested. No measured case had a halogen, a precursor or a large ligand, or was on Mo or a silicide.", "In all 26 whole reactions that were checked against tabulated enthalpies (of metal halides, carbonyls and RuO₄), all four methods put the way from the gaseous precursor to the film too far uphill, by a mean 1.6 to 1.9 eV a molecule (47% to 57% of the mean size). Their spread doesn't show this error, and how it's shared among the steps is unknown.", "That check is of clean faces. Among spectators only two values were checked, water's binding among O on Ru and CO's barrier to burning among O on Rh (with 0.44 of a layer, against the measured 0.5), and the mean absolute error was 0.18 eV (20% of the mean size) in rev-vdW-DF2, 0.33 (37%) in r²SCAN+rVV10, 0.18 (21%) in optB88-vdW and 0.27 (30%) in RPBE. These are too few for a pass.", "A lower arrangement may exist. A fragment that is no step's reactant has seldom had such a start.", "Of 161 random states and tops on covered faces, a search twice as long from another seed found one lower by over 0.1 eV for 29 (18%), by 1.12 eV at most, and only a higher one for 25. It found one for 1 of the 2 that had none.", "In 14 random cases with no spin in the narrower cells, VASP's r²SCAN+rVV10 gave the saddles' heights over their two ends within 0.008 eV of this program's on average (1.0% of their mean size), and 0.04 eV at worst."], "outcome": "The top is a saddle that was converged on DFT's forces, with a negative curvature along its mode. DFT relaxations from its two sides gave the structures before and after it. Those could stop at 0.05 eV/Å, so either may be a shelf and no true minimum. It's the highest point of a path of several stages, not all of which DFT followed. The reactants are still whole on both sides of this saddle, so it only changes how they're bound. ", "top_above_the_reactants_eV": {"covered": {"r²SCAN+rVV10": 1.79, "optB88-vdW": 1.76, "RPBE": 2.84}}, "top_above_the_free_molecule_eV": {"covered": {"r²SCAN+rVV10": 0.67, "optB88-vdW": 0.69, "RPBE": 3.44, "signs": "agree"}}, "rates": {"about": "By transition-state theory, at kT/h over the highest in free energy of the top and the two sides, with no tunnelling, diffusion or count of equivalent paths. Where two fragments meet, a constant is per site, and is to be multiplied by both coverages. The adsorbate's atoms vibrate harmonically on a rigid slab, with imaginary modes and those under 50 cm⁻¹ raised to that, which understates the entropy of what is loosely bound. They leave out the layer's own vibrations and the entropy of its arrangements. The products apart have no energy here, so no rise to them is counted.", "°C": [200, 300, 400], "forward": {"rev-vdW-DF2_zero_point_change_to_the_top_eV": -0.06, "rev-vdW-DF2_prefactor_over_the_top_at_300_°C_per_s": "1.2e+12", "log10_rate_constant_per_s": {"rev-vdW-DF2": [-7.1, -3.7, -1.3], "r²SCAN+rVV10": [-6.4, -3.1, -0.8], "optB88-vdW": [-6.1, -2.9, -0.7], "RPBE": [-17.6, -12.4, -8.7], "range": [11.5, 9.5, 8.0], "range_without_RPBE": [1.0, 0.8, 0.6]}}, "from_the_gas": {"about": "Of an ideal gas that is trapped at every collision, and then either leaves or takes this step, on 15 sites a nm². It assumes a free way to where the path begins, which may be a ready hole in the layer, so the real chance may be orders of magnitude lower.", "collisions_per_site_and_s_at_10_Pa": [4700.0, 4300.0, 4000.0], "log10_chance_per_collision_if_the_way_in_is_free": {"rev-vdW-DF2": [-16.5, -14.5, -13.1], "r²SCAN+rVV10": [-12.8, -11.5, -10.5], "optB88-vdW": [-13.1, -11.7, -10.7], "RPBE": [-42.4, -35.9, -31.3], "range": [29.6, 24.4, 20.8], "range_without_RPBE": [3.7, 3.0, 2.6]}}}, "in_rev-vdW-DF2": {"apart": {"Ru(EtCp)(dmpd)*": "no bond to the slab"}, "along_the_path": {"before": {"eV_against_the_top_on_the_structures_mesh": -1.78, "parting_Ru1–C13_Å": 2.17, "bonded": "it lies clear of the slab"}, "top": {"eV_against_the_top_on_the_structures_mesh": 0.0, "parting_Ru1–C13_Å": 2.19, "bonded": "no bond to the slab"}, "after": {"eV_against_the_top_on_the_structures_mesh": -0.17, "parting_Ru1–C13_Å": 2.19, "bonded": "Ru to 2 Ru; C to 1 Ru"}}, "at_the_top": {"bonds_to_the_slab_Å": "none, and the nearest contact is 2.40 Å", "own_bonds_Å": {"C2–C5": 1.4, "C5–C6": 1.52, "C5–C10": 1.42, "Ru1–C12": 2.25, "C10–C12": 1.45, "Ru1–C13": 2.19, "C12–C13": 1.42, "C12–C16": 1.52, "C20–C24": 1.53, "Ru1–C27": 2.19, "C24–C27": 1.5, "Ru1–C28": 2.15, "C27–C28": 1.44, "Ru1–C30": 2.17, "C28–C30": 1.43, "Ru1–C32": 2.23, "C30–C32": 1.44, "Ru1–C34": 2.25, "C27–C34": 1.44, "C32–C34": 1.43}, "bader_charge_e": -0.15, "bader_charges_e": {"Ru1": 0.55, "C2": -0.16, "C5": -0.01, "C6": 0.02, "C10": -0.11, "C12": -0.07, "C13": -0.17, "C16": 0.04, "C20": 0.02, "C24": 0.07, "C27": -0.08, "C28": -0.1, "C30": -0.11, "C32": -0.11, "C34": -0.12}, "work_function_eV": {"the_layer_alone": 3.21, "with_it": 3.06}, "wavenumbers_cm-1": "95i 35 47 50 61 77 89 98 123 136 157 171 192 202 211 236 238 243 277 314 325 343 359 371 376 387 432 442 490 531 547 555 585 607 624 717 732 762 790 804 819 825 833 861 864 877 887 891 953 964 970 982 1001 1008 1011 1026 1029 1038 1053 1057 1186 1195 1215 1238 1245 1299 1333 1342 1345 1348 1352 1355 1360 1378 1416 1423 1431 1437 1440 1441 1444 1449 1459 1462 1467 2897 2912 2919 2930 2949 2950 2963 2968 2969 2994 3001 3003 3005 3013 3030 3038 3100 3117 3153 3167", "to_the_nearest_spectators_Å": ["H35–H(l) 1.95", "H8–H(l) 2.02", "H35–H(l) 2.04"]}}, "notes": ["Ru(EtCp)(dmpd)* is bound differently on the clean face (C to 1 Ru (×2)), so the two faces' values are of unlike states.", "The clean face's top is no saddle.", "The two faces' tops are bound in unlike ways, so their difference includes a change of path.", "In RPBE the reactant lies above the free molecule at this structure, so barriers and rates from that state mean little there."], "run_times": ["a search for a fragment's layers with the learned potential PET-MAD (162 atoms): 2,599 s on 16 vCPUs (AMD EPYC).", "anneals by molecular dynamics, and relaxations with a learned potential, and not DFT (124 atoms): 93 s on one shared H100.", "relaxations with a learned potential, and not DFT (124 atoms): 1 s on one shared H100.", "rev-vdW-DF2 relaxation of a slab in our DFT code, 4 runs (124 atoms): 105 to 121 s each on 16 vCPUs (AMD EPYC).", "rev-vdW-DF2 single point on a slab in our DFT code, with a search for lower electronic states, 2 runs (124 atoms): 82 to 604 s each on 16 vCPUs (AMD EPYC).", "a search for a fragment's poses with the learned potential PET-MAD (135 atoms): 786 s on 16 vCPUs (AMD EPYC).", "a search for a step's saddles with the learned potential PET-MAD, 2 runs (135 to 159 atoms): 6,325 to 9,874 s each on 16 vCPUs (AMD EPYC).", "a search for a fragment's poses among spectators with the learned potential PET-MAD (159 atoms): 712 s on 16 vCPUs (AMD EPYC).", "rev-vdW-DF2 search for a saddle and its ends in our DFT code, with the learned potential PET-MAD choosing the steps (159 atoms): 33,347 s on 16 vCPUs (Intel Xeon).", "a run of our DFT code that needed more memory, 2 runs (124 to 159 atoms): 280 to 522 s each on 16 vCPUs (AMD EPYC).", "rev-vdW-DF2 single point on a slab in our DFT code, with a search for lower electronic states, 2 runs (124 to 159 atoms): 530 to 609 s each on 32 vCPUs (AMD EPYC).", "r²SCAN+rVV10 single point on a slab in our DFT code, with a search for lower electronic states, 2 runs (124 to 159 atoms): 583 to 686 s each on 16 vCPUs (AMD EPYC).", "optB88-vdW single point on a slab in our DFT code, with a search for lower electronic states, 2 runs (124 to 159 atoms): 224 to 225 s each on 16 vCPUs (AMD EPYC).", "RPBE single point on a slab in our DFT code, with a search for lower electronic states, 2 runs (124 to 159 atoms): 165 to 1,424 s each on 16 vCPUs (AMD EPYC, Intel Xeon).", "rev-vdW-DF2 force constants of an adsorbate by finite differences in our DFT code, 6 runs (159 atoms): 1,825 to 3,614 s each on 16 vCPUs (AMD EPYC, Intel Xeon)."]}